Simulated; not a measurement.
{"formula": "NiIrPt", "space_group": "P4mm", "property": "relaxed structure and formation energy", "method": {"name": "r²SCAN", "program": "dft", "known_error": "On magnetic metals in our tests, it missed measured formation enthalpies by 0.08 eV per atom and volumes by 2% on average. Its competing phases and elements may have used any of our builds. Put on one zero, their energies agreed within 0.13 meV per atom in nine of ten, but about one magnetic run in fifty ended in another state."}, "notes": ["A learned potential took the relaxation's first steps, and DFT finished it. No distortion of lower symmetry was looked for, except any that an order of spins or orbitals brings, so the crystal may be unstable against one.", "The values with spin–orbit coupling rest on a further run, with no atom moved and the spins started along c. All the others leave it out.", "The hull is built from a list of measured and predicted phases of these elements, in the same method. Most of those were relaxed by a learned potential and then loosely by DFT, which in a few left the potential's cell as it was.", "In our tests the cohesive energies of 22 transition metals missed by 0.4 eV per atom on average, and a compound carries its elements' errors in proportion.", "The states at the Fermi level are averaged over about 0.1 eV.", "A label such as Ni1 counts that element's sites, in the structure's order.", "The formation energy is relative to ferromagnetic fcc Ni, fcc Ir and fcc Pt.", "Our list of phases has no other structure of this formula, so none was compared.", "r²SCAN can give a metal moments that are too large, or that the real one lacks, and can choose the wrong order."], "structure": {"cell": {"a": 2.713, "c": 10.982}, "sites": [["Ni", "1a", 0, 0, 0], ["Ni", "1a", 0, 0, 0.3258], ["Ir", "1a", 0, 0, 0.6536], ["Ir", "1b", 0.5, 0.5, 0.4843], ["Pt", "1b", 0.5, 0.5, 0.1621], ["Pt", "1b", 0.5, 0.5, 0.8375]], "relaxed_in": "r²SCAN", "before_relaxation": {"source": "a calculated one from the Alexandria database", "space_group": "P4mm", "cell": {"a": 2.729, "c": 11.119}, "sites": [["Ni", "1a", 0, 0, 0], ["Ni", "1a", 0, 0, 0.327], ["Ir", "1a", 0, 0, 0.6531], ["Ir", "1b", 0.5, 0.5, 0.4849], ["Pt", "1b", 0.5, 0.5, 0.1628], ["Pt", "1b", 0.5, 0.5, 0.8357]]}}, "values": {"formation_energy_eV_per_atom": -0.041, "energy_above_hull_meV_per_atom": 46, "cohesive_energy_eV_per_atom": 5.86, "band_gap_eV": 0.0, "states_at_fermi_level_per_eV_per_atom": 0.75, "unenhanced_sommerfeld_coefficient_mJ_per_K2_per_mol_of_atoms": 1.77, "density_g_per_cm3": 18.32, "volume_Å3_per_atom": 13.47, "magnetic_order": "antiferromagnetic", "kind_of_order_is_decided_in_this_method": true, "net_moment_μB_per_formula_unit": 0.0, "formation_energy_with_spin_orbit_eV_per_atom": -0.036, "band_gap_with_spin_orbit_eV": 0.0, "states_at_fermi_level_with_spin_orbit_per_eV_per_atom": 0.86, "dimensions_of_bonding": 3, "is_polar": true, "nearest_neighbours_Å": {"Ni–Ir": 2.59, "Ni–Pt": 2.62, "Ir–Ir": 2.67}, "neighbours": {"Ni1": "8 Pt at 2.62 Å and 4 Ni at 2.71 Å [cuboctahedron]", "Ni2": "4 Ir at 2.59 Å, 4 Pt at 2.63 Å and 4 Ni at 2.71 Å [cuboctahedron]", "Ir1": "8 Ir (4 at 2.67 and 4 at 2.71 Å) and 4 Pt at 2.79 Å [cuboctahedron]", "Ir2": "4 Ni at 2.59 Å and 8 Ir (4 at 2.67 and 4 at 2.71 Å) [cuboctahedron]", "Pt1": "8 Ni (4 at 2.62 and 4 at 2.63 Å) and 4 Pt at 2.71 Å [cuboctahedron]", "Pt2": "4 Ni at 2.62 Å, 4 Pt at 2.71 Å and 4 Ir at 2.79 Å [cuboctahedron]"}, "lowest_mixture_of_other_formulas": [{"formula": "NiPt", "space_group": "P4/mmm", "share_of_atoms": 0.667, "formation_energy_eV_per_atom": -0.132, "structure_is_from": "the Materials Project"}, {"formula": "Ir", "share_of_atoms": 0.333}], "energy_above_that_mixture_meV_per_atom": 46}, "run_times": {"relaxation_and_ground_state": ["The learned potential PET-OMat, first guess at the structure, which DFT may not use (6 atoms): 9 s on 4 vCPUs (AMD EPYC).", "r²SCAN single point, 18 runs: from 9 s (6 atoms, 392 k-points, light settings) to 64 s (12 atoms, 200 k-points, spin-polarised, light settings) on 4 vCPUs (AMD EPYC), summing to 8.5 min.", "r²SCAN single point, 2 runs (spin-polarised): 24 s (12 atoms, 675 k-points) and 27 s (24 atoms, 100 k-points, light settings) on 16 vCPUs (AMD EPYC).", "r²SCAN relaxation, 4 runs (spin-polarised): from 11 s (6 atoms, 484 k-points, 5 steps) to 20 s (6 atoms, 1,350 k-points, 4 steps) on 16 vCPUs (AMD EPYC), summing to 68 s.", "r²SCAN single point (24 atoms, 128 k-points, spin-polarised, light settings): 3.2 min on 16 vCPUs (AMD EPYC).", "r²SCAN single point with band energies (12 atoms, 675 k-points, bands at 152 k-points, spin-polarised): 31 s on 16 vCPUs (AMD EPYC).", "r²SCAN single point with density of states (12 atoms, 144 k-points, 1,152-point k-mesh for the density of states, spin-polarised): 22 s on 16 vCPUs (AMD EPYC).", "r²SCAN+SOC single point with density of states (12 atoms, 144 k-points, 1,152-point k-mesh for the density of states): 35 s on 16 vCPUs (AMD EPYC).", "Together these used 2.3 vCPU-hours."]}}